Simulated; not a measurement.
{"pair": "Cu–Re", "atomic_numbers": [29, 75], "series": ["Short-range repulsion between Cu and another atom", "Short-range repulsion between Re and another atom"], "about": "The energy of two neutral atoms as they're pushed together, over that of the separate atoms in the same method. It sets how an ion scatters and slows in plasma etching, sputtering and implantation. Each value is that of the lowest electronic state found with the nuclei at rest. A real collision can be too fast to stay in that state, and can eject electrons, and in a solid the neighbours change the last few eV.", "method": "All-electron calculations in PySCF, spin-unrestricted, with scalar relativity (spin-free X2C), Gaussian nuclei, density fitting and no spin–orbit coupling. The basis is Dyall's uncontracted all-electron triple-zeta one, to which we added even-tempered diffuse functions, and d and f functions in its gaps. It has no counterpoise correction. Of the functionals, r²SCAN is the main one, and only ωB97M-V has a term for dispersion.", "search": "At each distance r²SCAN searched the spins and the numbers of filled σ, π, δ and φ orbitals, in the like double-zeta basis, with real orbitals and the symmetry C2v. It moved one electron at a time, tried the neighbouring distances' configurations and orbitals, and tried opposite spins on the two atoms. The other methods ranked up to twelve of its configurations within 2 eV of its lowest, in that basis. Its own lowest few and each of theirs were then run in the triple-zeta basis, where each method gives its lowest. They all start from r²SCAN's orbitals, so they can miss a state that it puts higher or lacks, as where Hartree–Fock would part the two spins further, or slide into another of the same symmetry. No solution's stability was tested, so one may be a saddle point, and too high. For each free atom, up to eight within 2 eV were run in every method. A d-block atom was also run from every high-spin filling of its s and d orbitals, and of their hybrids. Under about 100 eV, Hartree–Fock then made a like search of its own for the pair, and gives the lower of its two results. MP2 and CCSD(T) weren't run on that search's states.", "correlated_methods": "CCSD(T) is unrestricted MP2 in the triple-zeta basis, plus the difference between CCSD(T) and MP2 in the double-zeta one, without its highest empty orbitals. For the pair it's the lowest over the configurations that are lowest in r²SCAN, ωB97M-V or MP2. A run with an amplitude over 0.6 has broken down, and isn't counted, for the pair or for an atom. CCSD(T) also needs the same Hartree–Fock determinant in both bases. So under 100 eV it isn't given where a jump in the difference between their MP2 correlation energies suggests otherwise, as at about 0.2% of points. MP2 and CCSD(T) correlate the outer 18 of the 104 electrons, and are given only at distances where a gap still lies between those and the rest. In MP2 tests of four heavy pairs that freeze shallow shells, that raised the repulsion by up to 4% at 20 to 110 eV, and by up to 16% at a few eV.", "formulas": "ZBL, Kr–C and Molière aren't calculations of this pair. They're the general screened Coulomb formulas that simulators of sputtering and implantation use, with the last two on Firsov's screening length, as in SDTrimSP's manual (Mutzke et al., report IPP 2019-02).", "numerical_checks": "A sample of 89 pairs was searched again, about twice as widely. Atoms with open d shells are the hardest to search, and there is one such atom in 39 of those pairs, and two in 14. Of the sample's 1845 distances, the second search was over 0.05 eV lower at 5 (at worst by 0.08 eV, for Mg–La at 2.2 Å, or 4% of its energy of 2.11 eV), and the first at 4 (at worst by 0.12 eV, for Br–Zr at 2 Å, or 7.1% of its energy of -1.67 eV). At 24 test geometries of 12 pairs, a much finer grid, exact integrals on the same density, and dropping fewer nearly dependent functions each moved r²SCAN's repulsion by at most 0.004 eV, and at most 0.7%.", "lab_check": "This sort of pair hasn't been checked against measurements, which we have only for pairs of noble gases. Pairs of noble gases missed our check against 26 curves of 14 pairs, which were fitted to the scattering of fast beams between 1954 and 1974, and mostly come from one review (Leonas, Sov. Phys. Usp. 15, 266 (1973)). At the middles of those curves, from 0.4 to 78 eV, r²SCAN's closest approach is off by a mean 5.4% (the mark was 5%, the signed mean is +3.7% and the worst 13%), CCSD(T)'s by 5.4% and the ZBL formula's by 9.7%. In its changes between pairs, of a mean 0.61 Å, r²SCAN is off by 21% (the mark was a third), with the right sign in 219 of the 222 over 0.1 Å.", "doubts": ["All the methods lack spin–orbit coupling, which is strong in Re. In rough tests of six pairs with W, Pt, Pb or Bi (smeared r²SCAN without spin, in the double-zeta basis), it raised the repulsion by 8 to 48% at 2 to 5 eV, and moved it by up to 5% near 35 eV, and by at most 0.6% over 200 eV. So the last few eV are probably too low, and the free atom's spin needn't be the real one's.", "Some of these results are doubtful; see the notes after them."], "free_atoms_in_r²SCAN": {"Cu": {"spin": 1, "highest_filled_level_eV": -4.91}, "Re": {"spin": 5, "highest_filled_level_eV": -4.91}}, "energies_eV": [{"distance_Å": 0.35, "r²SCAN": 7672.4, "LDA": 7655.7, "PBE0": 7668.0, "ωB97M-V": 7671.9, "Hartree–Fock": 7673.0, "MP2": 7673.0, "CCSD(T)": 7672.8, "ZBL": 8483.8, "Kr–C": 7766.0, "Molière": 8762.2}, {"distance_Å": 0.4, "r²SCAN": 5172.4, "LDA": 5159.9, "PBE0": 5169.3, "ωB97M-V": 5172.5, "Hartree–Fock": 5172.2, "ZBL": 5858.8, "Kr–C": 5323.0, "Molière": 6280.3}, {"distance_Å": 0.45, "r²SCAN": 3614.8, "LDA": 3604.8, "PBE0": 3612.7, "ωB97M-V": 3615.4, "Hartree–Fock": 3614.9, "ZBL": 4159.9, "Kr–C": 3746.1, "Molière": 4598.3}, {"distance_Å": 0.5, "r²SCAN": 2594.1, "LDA": 2586.0, "PBE0": 2592.7, "ωB97M-V": 2595.1, "Hartree–Fock": 2595.1, "ZBL": 3021.0, "Kr–C": 2694.7, "Molière": 3419.8}, {"distance_Å": 0.6, "r²SCAN": 1380.4, "LDA": 1374.5, "PBE0": 1380.1, "ωB97M-V": 1382.3, "Hartree–Fock": 1382.8, "ZBL": 1679.0, "Kr–C": 1469.1, "Molière": 1955.4}, {"distance_Å": 0.7, "r²SCAN": 745.2, "LDA": 741.3, "PBE0": 745.3, "ωB97M-V": 746.8, "Hartree–Fock": 746.8, "ZBL": 983.6, "Kr–C": 844.7, "Molière": 1153.0}, {"distance_Å": 0.8, "r²SCAN": 420.2, "LDA": 417.4, "PBE0": 420.5, "ωB97M-V": 421.6, "Hartree–Fock": 421.8, "ZBL": 599.2, "Kr–C": 504.7, "Molière": 694.7}, {"distance_Å": 0.9, "r²SCAN": 246.9, "LDA": 244.5, "PBE0": 247.3, "ωB97M-V": 248.2, "Hartree–Fock": 249.2, "MP2": 250.8, "CCSD(T)": 250.1, "ZBL": 376.5, "Kr–C": 310.1, "Molière": 425.3}, {"distance_Å": 1.0, "r²SCAN": 149.0, "LDA": 146.6, "PBE0": 149.5, "ωB97M-V": 150.2, "Hartree–Fock": 152.2, "MP2": 152.1, "CCSD(T)": 151.8, "ZBL": 242.8, "Kr–C": 194.5, "Molière": 263.6}, {"distance_Å": 1.1, "r²SCAN": 91.19, "LDA": 88.91, "PBE0": 91.81, "ωB97M-V": 92.4, "Hartree–Fock": 95.39, "MP2": 93.48, "CCSD(T)": 93.55, "ZBL": 160.1, "Kr–C": 123.9, "Molière": 165.1}, {"distance_Å": 1.2, "r²SCAN": 56.38, "LDA": 54.26, "PBE0": 57.17, "ωB97M-V": 57.68, "Hartree–Fock": 61.43, "MP2": 57.85, "CCSD(T)": 58.46, "ZBL": 107.7, "Kr–C": 79.9, "Molière": 104.2}, {"distance_Å": 1.3, "r²SCAN": 34.94, "LDA": 33.31, "PBE0": 36.0, "ωB97M-V": 36.51, "Hartree–Fock": 40.4, "MP2": 36.21, "CCSD(T)": 36.98, "ZBL": 73.77, "Kr–C": 51.99, "Molière": 66.28}, {"distance_Å": 1.4, "r²SCAN": 21.7, "LDA": 20.22, "PBE0": 22.81, "ωB97M-V": 23.34, "Hartree–Fock": 27.39, "MP2": 22.97, "CCSD(T)": 23.63, "ZBL": 51.39, "Kr–C": 34.09, "Molière": 42.39}, {"distance_Å": 1.5, "r²SCAN": 13.34, "LDA": 12.01, "PBE0": 14.49, "ωB97M-V": 15.05, "Hartree–Fock": 18.28, "MP2": 14.73, "CCSD(T)": 15.22, "ZBL": 36.34, "Kr–C": 22.48, "Molière": 27.26}, {"distance_Å": 1.6, "r²SCAN": 7.776, "LDA": 6.59, "PBE0": 8.867, "ωB97M-V": 9.436, "Hartree–Fock": 12.27, "MP2": 9.102, "CCSD(T)": 9.546, "ZBL": 26.06, "Kr–C": 14.9, "Molière": 17.6}, {"distance_Å": 1.8, "r²SCAN": 1.732, "LDA": 0.942, "PBE0": 2.676, "ωB97M-V": 3.221, "Hartree–Fock": 5.621, "MP2": 2.822, "CCSD(T)": 3.122, "ZBL": 13.88, "Kr–C": 6.632, "Molière": 7.423}, {"distance_Å": 2.0, "r²SCAN": -0.809, "LDA": -1.319, "PBE0": 0.054, "ωB97M-V": 0.545, "Hartree–Fock": 2.51, "MP2": 0.211, "CCSD(T)": 0.395, "ZBL": 7.69, "Kr–C": 2.99, "Molière": 3.17}, {"distance_Å": 2.2, "r²SCAN": -1.703, "LDA": -2.036, "PBE0": -0.948, "ωB97M-V": -0.539, "Hartree–Fock": 0.998, "MP2": -0.797, "CCSD(T)": -0.683, "ZBL": 4.391, "Kr–C": 1.362, "Molière": 1.367}], "closest_approach": {"about": "The turning point of a head-on collision with that energy in the centre-of-mass frame, by interpolating each method's energies.", "values": [{"energy_eV": 1, "distance_Å": {"r²SCAN": 1.842, "LDA": 1.797, "PBE0": 1.905, "ωB97M-V": 1.951, "Hartree–Fock": 2.2, "MP2": 1.918, "CCSD(T)": 1.937, "ZBL": 2.766, "Kr–C": 2.279, "Molière": 2.275}, "formulas'_errors_in_%_of_r²SCAN's_distance": {"ZBL": 50.2, "Kr–C": 23.8, "Molière": 23.5}, "of_the_methods_but_Hartree–Fock": {"spread_in_%_of_r²SCAN's_distance": 8.4, "against_ZBL": "all stop the atoms closer together"}}, {"energy_eV": 3, "distance_Å": {"r²SCAN": 1.741, "LDA": 1.704, "PBE0": 1.784, "ωB97M-V": 1.811, "Hartree–Fock": 1.958, "MP2": 1.791, "CCSD(T)": 1.806, "ZBL": 2.341, "Kr–C": 1.999, "Molière": 2.013}, "formulas'_errors_in_%_of_r²SCAN's_distance": {"ZBL": 34.5, "Kr–C": 14.8, "Molière": 15.6}, "of_the_methods_but_Hartree–Fock": {"spread_in_%_of_r²SCAN's_distance": 6.1, "against_ZBL": "all stop the atoms closer together"}}, {"energy_eV": 10, "distance_Å": {"r²SCAN": 1.555, "LDA": 1.532, "PBE0": 1.576, "ωB97M-V": 1.588, "Hartree–Fock": 1.652, "MP2": 1.581, "CCSD(T)": 1.591, "ZBL": 1.91, "Kr–C": 1.698, "Molière": 1.731}, "formulas'_errors_in_%_of_r²SCAN's_distance": {"ZBL": 22.8, "Kr–C": 9.2, "Molière": 11.3}, "of_the_methods_but_Hartree–Fock": {"spread_in_%_of_r²SCAN's_distance": 3.7, "against_ZBL": "all stop the atoms closer together"}}, {"energy_eV": 30, "distance_Å": {"r²SCAN": 1.332, "LDA": 1.321, "PBE0": 1.34, "ωB97M-V": 1.344, "Hartree–Fock": 1.377, "MP2": 1.341, "CCSD(T)": 1.346, "ZBL": 1.557, "Kr–C": 1.431, "Molière": 1.478}, "formulas'_errors_in_%_of_r²SCAN's_distance": {"ZBL": 16.9, "Kr–C": 7.4, "Molière": 11.0}, "of_the_methods_but_Hartree–Fock": {"spread_in_%_of_r²SCAN's_distance": 1.9, "against_ZBL": "all stop the atoms closer together"}}, {"energy_eV": 100, "distance_Å": {"r²SCAN": 1.081, "LDA": 1.076, "PBE0": 1.082, "ωB97M-V": 1.083, "Hartree–Fock": 1.09, "MP2": 1.086, "CCSD(T)": 1.086, "ZBL": 1.219, "Kr–C": 1.149, "Molière": 1.209}, "formulas'_errors_in_%_of_r²SCAN's_distance": {"ZBL": 12.8, "Kr–C": 6.3, "Molière": 11.9}, "of_the_methods_but_Hartree–Fock": {"spread_in_%_of_r²SCAN's_distance": 0.9, "against_ZBL": "all stop the atoms closer together"}}, {"energy_eV": 300, "distance_Å": {"r²SCAN": 0.863, "LDA": 0.861, "PBE0": 0.863, "ωB97M-V": 0.863, "Hartree–Fock": 0.864, "ZBL": 0.951, "Kr–C": 0.907, "Molière": 0.973}, "formulas'_errors_in_%_of_r²SCAN's_distance": {"ZBL": 10.2, "Kr–C": 5.1, "Molière": 12.8}, "of_the_methods_but_Hartree–Fock": {"spread_in_%_of_r²SCAN's_distance": 0.3, "against_ZBL": "all stop the atoms closer together"}}, {"energy_eV": 1000, "distance_Å": {"r²SCAN": 0.652, "LDA": 0.651, "PBE0": 0.652, "ωB97M-V": 0.652, "Hartree–Fock": 0.652, "ZBL": 0.697, "Kr–C": 0.669, "Molière": 0.728}, "formulas'_errors_in_%_of_r²SCAN's_distance": {"ZBL": 6.9, "Kr–C": 2.6, "Molière": 11.7}, "of_the_methods_but_Hartree–Fock": {"spread_in_%_of_r²SCAN's_distance": 0.2, "against_ZBL": "all stop the atoms closer together"}}, {"energy_eV": 3000, "distance_Å": {"r²SCAN": 0.4778, "LDA": 0.4774, "PBE0": 0.4777, "ωB97M-V": 0.4779, "Hartree–Fock": 0.4779, "ZBL": 0.501, "Kr–C": 0.4834, "Molière": 0.523}, "formulas'_errors_in_%_of_r²SCAN's_distance": {"ZBL": 4.9, "Kr–C": 1.2, "Molière": 9.4}, "of_the_methods_but_Hartree–Fock": {"spread_in_%_of_r²SCAN's_distance": 0.1, "against_ZBL": "all stop the atoms closer together"}}]}, "momentum_transfer_cross_section": {"about": "The classical scattering integral of 1 − cos θ over the impact area, at that energy in the centre-of-mass frame, by our own quadrature. A calculated curve counts only where it's positive, so the pair's attraction is left out. The nuclear stopping is the energy that the moving atom loses to one at rest, integrated over the impact area, and so is that area times half its loss in a head-on collision. It's for the elements' mean masses, and leaves out electronic stopping.", "values": [{"energy_eV": 100, "area_Å²": {"r²SCAN": 4.2, "LDA": 4.15, "PBE0": 4.21, "ωB97M-V": 4.22, "MP2": 4.23, "CCSD(T)": 4.24, "ZBL": 5.4, "Kr–C": 4.73, "Molière": 5.18}, "formulas'_errors_in_%_of_r²SCAN's_area": {"ZBL": 28.6, "Kr–C": 12.8, "Molière": 23.3}, "nuclear_stopping": {"Cu on Re": {"energy_in_the_laboratory_eV": 134, "eV_Å²": {"r²SCAN": 214.0, "ZBL": 275.0}}, "Re on Cu": {"energy_in_the_laboratory_eV": 393, "eV_Å²": {"r²SCAN": 626.0, "ZBL": 805.0}}}}, {"energy_eV": 300, "area_Å²": {"r²SCAN": 2.73, "LDA": 2.72, "PBE0": 2.73, "ωB97M-V": 2.73, "ZBL": 3.35, "Kr–C": 3.04, "Molière": 3.44}, "formulas'_errors_in_%_of_r²SCAN's_area": {"ZBL": 22.9, "Kr–C": 11.2, "Molière": 26.1}, "nuclear_stopping": {"Cu on Re": {"energy_in_the_laboratory_eV": 402, "eV_Å²": {"r²SCAN": 417.0, "ZBL": 512.0}}, "Re on Cu": {"energy_in_the_laboratory_eV": 1179, "eV_Å²": {"r²SCAN": 1220.0, "ZBL": 1500.0}}}}, {"energy_eV": 1000, "area_Å²": {"r²SCAN": 1.59, "LDA": 1.59, "PBE0": 1.59, "ωB97M-V": 1.59, "ZBL": 1.86, "Kr–C": 1.71, "Molière": 2.01}, "formulas'_errors_in_%_of_r²SCAN's_area": {"ZBL": 17.0, "Kr–C": 7.6, "Molière": 26.5}, "nuclear_stopping": {"Cu on Re": {"energy_in_the_laboratory_eV": 1341, "eV_Å²": {"r²SCAN": 809.0, "ZBL": 947.0}}, "Re on Cu": {"energy_in_the_laboratory_eV": 3930, "eV_Å²": {"r²SCAN": 2370.0, "ZBL": 2780.0}}}}, {"energy_eV": 3000, "area_Å²": {"r²SCAN": 0.901, "LDA": 0.9, "PBE0": 0.901, "ωB97M-V": 0.901, "ZBL": 1.0, "Kr–C": 0.929, "Molière": 1.1}, "formulas'_errors_in_%_of_r²SCAN's_area": {"ZBL": 11.2, "Kr–C": 3.1, "Molière": 22.1}, "nuclear_stopping": {"Cu on Re": {"energy_in_the_laboratory_eV": 4024, "eV_Å²": {"r²SCAN": 1380.0, "ZBL": 1530.0}}, "Re on Cu": {"energy_in_the_laboratory_eV": 11791, "eV_Å²": {"r²SCAN": 4030.0, "ZBL": 4480.0}}}}]}, "electronic_states": {"about": "In r²SCAN. The screening is the energy as a share of the bare nuclei's repulsion. The spin is the excess of electrons with one spin over those with the other, or 2S. Where S² is well over S(S + 1), the determinant mixes several spin states, and its spin needn't be the true ground state's. Other methods' spins are given where their lowest configuration's differs. A dipole is positive if the second atom's end is. The next configuration's energy is over the lowest's, and is given only where one that was run lies within 1 eV. It has to differ in its numbers of σ, π, δ or φ electrons, or of doubly filled orbitals.", "values": [{"distance_Å": 0.35, "screening": 0.0857, "electrons": "36 σ, 44 π, 20 δ, 4 φ", "spin": 0, "S²": 0.0, "highest_filled_level_eV": -5.59, "dipole_D": -1.53, "spin_in_other_methods": {"Hartree–Fock": 2}, "next_configuration_eV": 0.63, "starts_tried": 7}, {"distance_Å": 0.4, "screening": 0.0661, "electrons": "36 σ, 44 π, 20 δ, 4 φ", "spin": 0, "S²": 0.0, "highest_filled_level_eV": -6.1, "dipole_D": 1.22, "starts_tried": 7}, {"distance_Å": 0.45, "screening": 0.0519, "electrons": "36 σ, 44 π, 20 δ, 4 φ", "spin": 0, "S²": 0.0, "highest_filled_level_eV": -5.57, "dipole_D": 2.44, "starts_tried": 8}, {"distance_Å": 0.5, "screening": 0.0414, "electrons": "36 σ, 44 π, 20 δ, 4 φ", "spin": 0, "S²": 0.0, "highest_filled_level_eV": -4.99, "dipole_D": 2.93, "next_configuration_eV": 0.28, "starts_tried": 10}, {"distance_Å": 0.6, "screening": 0.0264, "electrons": "38 σ, 42 π, 20 δ, 4 φ", "spin": 2, "S²": 2.49, "highest_filled_level_eV": -4.49, "dipole_D": 2.3, "next_configuration_eV": 0.28, "starts_tried": 23}, {"distance_Å": 0.7, "screening": 0.0167, "electrons": "38 σ, 42 π, 20 δ, 4 φ", "spin": 2, "S²": 2.04, "highest_filled_level_eV": -5.17, "dipole_D": 2.75, "starts_tried": 25}, {"distance_Å": 0.8, "screening": 0.0107, "electrons": "38 σ, 42 π, 20 δ, 4 φ", "spin": 2, "S²": 2.04, "highest_filled_level_eV": -4.8, "dipole_D": 2.68, "starts_tried": 18}, {"distance_Å": 0.9, "screening": 0.0071, "electrons": "38 σ, 42 π, 20 δ, 4 φ", "spin": 2, "S²": 2.06, "highest_filled_level_eV": -4.64, "dipole_D": 2.64, "next_configuration_eV": 0.88, "starts_tried": 17}, {"distance_Å": 1.0, "screening": 0.00476, "electrons": "38 σ, 42 π, 20 δ, 4 φ", "spin": 2, "S²": 2.09, "highest_filled_level_eV": -4.53, "dipole_D": 2.46, "next_configuration_eV": 0.63, "starts_tried": 17}, {"distance_Å": 1.1, "screening": 0.0032, "electrons": "38 σ, 42 π, 20 δ, 4 φ", "spin": 2, "S²": 2.1, "highest_filled_level_eV": -4.33, "dipole_D": 2.22, "spin_in_other_methods": {"MP2": 4}, "next_configuration_eV": 0.31, "starts_tried": 21}, {"distance_Å": 1.2, "screening": 0.00216, "electrons": "39 σ, 42 π, 19 δ, 4 φ", "spin": 4, "S²": 6.01, "highest_filled_level_eV": -4.66, "dipole_D": 1.26, "spin_in_other_methods": {"LDA": 2, "PBE0": 2, "ωB97M-V": 2, "CCSD(T)": 2}, "next_configuration_eV": 0.08, "starts_tried": 23}, {"distance_Å": 1.3, "screening": 0.00145, "electrons": "39 σ, 42 π, 19 δ, 4 φ", "spin": 4, "S²": 6.01, "highest_filled_level_eV": -4.62, "dipole_D": 1.16, "spin_in_other_methods": {"LDA": 2, "MP2": 2}, "next_configuration_eV": 0.4, "starts_tried": 21}, {"distance_Å": 1.4, "screening": 0.00097, "electrons": "39 σ, 42 π, 19 δ, 4 φ", "spin": 4, "S²": 6.01, "highest_filled_level_eV": -4.52, "dipole_D": 1.04, "spin_in_other_methods": {"MP2": 2}, "next_configuration_eV": 0.32, "starts_tried": 22}, {"distance_Å": 1.5, "screening": 0.000639, "electrons": "39 σ, 43 π, 18 δ, 4 φ", "spin": 4, "S²": 6.06, "highest_filled_level_eV": -3.8, "dipole_D": 1.78, "spin_in_other_methods": {"Hartree–Fock": 6}, "next_configuration_eV": 0.05, "starts_tried": 20}, {"distance_Å": 1.6, "screening": 0.000397, "electrons": "39 σ, 43 π, 18 δ, 4 φ", "spin": 4, "S²": 6.07, "highest_filled_level_eV": -3.61, "dipole_D": 1.42, "spin_in_other_methods": {"Hartree–Fock": 6, "MP2": 6, "CCSD(T)": 6}, "next_configuration_eV": 0.2, "starts_tried": 20}, {"distance_Å": 1.8, "screening": 9.95e-05, "electrons": "40 σ, 42 π, 18 δ, 4 φ", "spin": 6, "S²": 12.03, "highest_filled_level_eV": -4.03, "dipole_D": 0.85, "spin_in_other_methods": {"LDA": 4}, "next_configuration_eV": 0.17, "starts_tried": 20}, {"distance_Å": 2.0, "screening": -5.17e-05, "electrons": "40 σ, 42 π, 18 δ, 4 φ", "spin": 6, "S²": 12.04, "highest_filled_level_eV": -4.14, "dipole_D": 1.04, "spin_in_other_methods": {"LDA": 4, "ωB97M-V": 4}, "next_configuration_eV": 0.39, "starts_tried": 18}, {"distance_Å": 2.2, "screening": -0.00012, "electrons": "40 σ, 42 π, 18 δ, 4 φ", "spin": 6, "S²": 12.05, "highest_filled_level_eV": -4.23, "dipole_D": 1.23, "spin_in_other_methods": {"ωB97M-V": 4}, "next_configuration_eV": 0.51, "starts_tried": 18}]}, "convergence_with_the_basis": [{"distance_Å": 0.5, "r²SCAN_eV": {"double_zeta": 2632.4, "triple_zeta": 2594.1, "quadruple_zeta": 2589.2}, "triple_over_quadruple_in_%": 0.2}, {"distance_Å": 0.9, "r²SCAN_eV": {"double_zeta": 251.5, "triple_zeta": 246.9, "quadruple_zeta": 246.0}, "triple_over_quadruple_in_%": 0.4}, {"distance_Å": 1.3, "r²SCAN_eV": {"double_zeta": 35.64, "triple_zeta": 34.94, "quadruple_zeta": 34.65}, "triple_over_quadruple_in_%": 0.9}, {"distance_Å": 1.8, "r²SCAN_eV": {"double_zeta": 1.833, "triple_zeta": 1.732, "quadruple_zeta": 1.704}, "triple_over_quadruple_in_%": 1.6}], "against_VASP": {"about": "How close VASP's PAW files can come. These are other runs than those above: r²SCAN without spin and with Fermi smearing of 0.3 eV, for the pair and its atoms, so that both codes treat spin and occupations alike. The values are free energies. VASP had its PBE-made files, a cubic box of 11 Å and the stated cutoff. Its error is against PySCF with all electrons, and includes those of its frozen cores, its overlapping spheres, its cutoff and its box, and that of PySCF's basis. The box's reached 3.5% in tests with Cs, at 3 eV. VASP's error is given as a percentage only where the all-electron repulsion is over 3 eV. A null is a run that didn't converge or finish, as VASP's may not where its spheres overlap far.", "values": [{"distance_Å": 1.0, "all_electrons_eV": 146.2, "VASP_eV": {"Cu and Re at 400 eV": 82.29, "Cu_pv and Re_pv at 400 eV": 201.7, "Cu_sv_GW and Re_sv_GW at 900 eV": null}, "error_in_%": {"Cu and Re at 400 eV": -43.7, "Cu_pv and Re_pv at 400 eV": 38.0}}, {"distance_Å": 1.1, "all_electrons_eV": 88.27, "VASP_eV": {"Cu and Re at 400 eV": 50.82, "Cu_pv and Re_pv at 400 eV": 120.9, "Cu_sv_GW and Re_sv_GW at 900 eV": 102.8}, "error_in_%": {"Cu and Re at 400 eV": -42.4, "Cu_pv and Re_pv at 400 eV": 36.9, "Cu_sv_GW and Re_sv_GW at 900 eV": 16.5}}, {"distance_Å": 1.2, "all_electrons_eV": 53.35, "VASP_eV": {"Cu and Re at 400 eV": 31.58, "Cu_pv and Re_pv at 400 eV": 72.1, "Cu_sv_GW and Re_sv_GW at 900 eV": 58.55}, "error_in_%": {"Cu and Re at 400 eV": -40.8, "Cu_pv and Re_pv at 400 eV": 35.1, "Cu_sv_GW and Re_sv_GW at 900 eV": 9.7}}, {"distance_Å": 1.3, "all_electrons_eV": 32.08, "VASP_eV": {"Cu and Re at 400 eV": 20.0, "Cu_pv and Re_pv at 400 eV": 42.07, "Cu_sv_GW and Re_sv_GW at 900 eV": 33.67}, "error_in_%": {"Cu and Re at 400 eV": -37.7, "Cu_pv and Re_pv at 400 eV": 31.1, "Cu_sv_GW and Re_sv_GW at 900 eV": 5.0}}, {"distance_Å": 1.4, "all_electrons_eV": 18.98, "VASP_eV": {"Cu and Re at 400 eV": 12.78, "Cu_pv and Re_pv at 400 eV": 23.83, "Cu_sv_GW and Re_sv_GW at 900 eV": 19.46}, "error_in_%": {"Cu and Re at 400 eV": -32.7, "Cu_pv and Re_pv at 400 eV": 25.6, "Cu_sv_GW and Re_sv_GW at 900 eV": 2.6}}, {"distance_Å": 1.5, "all_electrons_eV": 10.78, "VASP_eV": {"Cu and Re at 400 eV": 7.854, "Cu_pv and Re_pv at 400 eV": 13.09, "Cu_sv_GW and Re_sv_GW at 900 eV": 10.97}, "error_in_%": {"Cu and Re at 400 eV": -27.2, "Cu_pv and Re_pv at 400 eV": 21.4, "Cu_sv_GW and Re_sv_GW at 900 eV": 1.7}}, {"distance_Å": 1.6, "all_electrons_eV": 5.571, "VASP_eV": {"Cu and Re at 400 eV": 4.253, "Cu_pv and Re_pv at 400 eV": 6.684, "Cu_sv_GW and Re_sv_GW at 900 eV": 5.656}, "error_in_%": {"Cu and Re at 400 eV": -23.7, "Cu_pv and Re_pv at 400 eV": 20.0, "Cu_sv_GW and Re_sv_GW at 900 eV": 1.5}}, {"distance_Å": 1.8, "all_electrons_eV": 0.057, "VASP_eV": {"Cu and Re at 400 eV": -0.194, "Cu_pv and Re_pv at 400 eV": 0.337, "Cu_sv_GW and Re_sv_GW at 900 eV": 0.065}}, {"distance_Å": 2.0, "all_electrons_eV": -2.103, "VASP_eV": {"Cu and Re at 400 eV": -2.128, "Cu_pv and Re_pv at 400 eV": -2.034, "Cu_sv_GW and Re_sv_GW at 900 eV": -2.11}}, {"distance_Å": 2.2, "all_electrons_eV": -2.729, "VASP_eV": {"Cu and Re at 400 eV": -2.716, "Cu_pv and Re_pv at 400 eV": -2.707, "Cu_sv_GW and Re_sv_GW at 900 eV": -2.732}}, {"distance_Å": 2.4, "all_electrons_eV": -2.676, "VASP_eV": {"Cu and Re at 400 eV": -2.659, "Cu_pv and Re_pv at 400 eV": -2.658, "Cu_sv_GW and Re_sv_GW at 900 eV": -2.671}}]}, "notes_on_the_results": {"doubts": ["At 1, 1.1, 1.2, 1.5 Å a coupled-cluster amplitude is over 0.25, so one determinant describes the pair poorly, and MP2 and CCSD(T) are less sure there."]}, "run_times": ["a free atom's levels in PySCF, in r²SCAN and then Hartree–Fock, to choose its frozen core, 2 runs (1 atoms): 3 to 19 s each on 16 vCPUs (AMD EPYC).", "all-electron runs of a free atom in PySCF: a search of its configurations in r²SCAN, and then LDA, PBE0, ωB97M-V, Hartree–Fock, MP2 and CCSD(T), 2 runs (1 atoms): 24 to 161 s each on 16 vCPUs (AMD EPYC).", "all-electron runs of the pair at each distance in PySCF: a search of its configurations in r²SCAN, and then LDA, PBE0, ωB97M-V, Hartree–Fock, MP2 and CCSD(T) (2 atoms): 8,094 s on 32 vCPUs (AMD EPYC).", "a search of the pair's configurations, in all-electron Hartree–Fock in PySCF (2 atoms): 2,650 s on 32 vCPUs (AMD EPYC).", "all-electron runs of a free atom in PySCF, from each high-spin filling of its s and d orbitals: r²SCAN, LDA, PBE0, ωB97M-V, Hartree–Fock, MP2 and CCSD(T), 2 runs (1 atoms): 27 to 150 s each on 16 vCPUs (AMD EPYC).", "all-electron r²SCAN single points without spin in PySCF, of the pair and its atoms (2 atoms): 260 s on 16 vCPUs (AMD EPYC)."]}